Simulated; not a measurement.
{"molecule": "Ru(dmpd)", "what": "How (2,4-dimethylpentadienyl)ruthenium ionises, takes up an electron and breaks into ions, in the gas", "formula": "C7H11Ru", "ligands": {"dmpd": "2,4-dimethylpentadienyl"}, "about": "Each species is calculated as one molecule in vacuum, in its lowest form found. Molecules are chosen to fill series, and some have never been made.", "series": ["The ions of RuX, in the gas", "Ions by the loss of X from RuX, in the gas"], "method": {"program": "PySCF 2.15.1, with density fitting. Our own code converges most of its orbitals, by direct minimisation, moves the atoms, and does some of its sums in a faster order.", "structures": "Relaxed in ωB97X-D3(BJ) and def2-TZVP (def2-SVP on C and H past 12 atoms), with core potentials beyond Kr, and with diffuse s and p functions for an anion. Differences of its forces gave the harmonic vibrations. Hirshfeld's charges and spins rest on spherical, spin-restricted Hartree–Fock atoms in their ground configurations, with fractional fillings.", "search": "A neutral's shapes, conformers and spins were searched with the learned potential OrbMol-v2, and then with DFT. Each ion was relaxed in its likely spins, first in def2-SVP, from the neutral's structure, from forms that the potential proposed and, with up to 8 atoms, from stretched and bent ones. It's the lowest form that any start reached, even if its bonds changed. Other isomers weren't searched for, and may lie lower.", "energies": "Differences of single points on those structures, with all electrons and scalar relativity (X2C), in x2c-TZVPPall with diffuse s, p and d functions (on H, x2c-TZVPall with a diffuse s). Each electronic state is the lowest found in ωB97X-D3(BJ), and the other methods start from it. Open shells are unrestricted, and so is a singlet where that was found to lower it. The main method is ωB97M-V, whose VV10 term is added after convergence, and B2GP-PLYP is a double hybrid. Each species has the spin that is lowest in ωB97M-V, unless all three other functionals put another lower. PBE0, and r²SCAN more so, tend to spread a hole or an extra electron too widely, which makes such ions too stable. An anion counts only if it holds its electron, in ωB97M-V and at its own structure, since the energy of one that doesn't depends on the basis.", "CCSD(T)": "On BHandHLYP's determinant of the same state, in x2c-QZVPPall with diffuse s to f functions (on H, x2c-TZVPPall with diffuse s and p). The empty orbitals are cut to the natural ones with fillings over about 10⁻⁴, and MP2 adds the rest. The valence is correlated, with the outer core of groups 1 to 12 and the filled d shell of groups 13 and 14. It isn't extrapolated to a complete basis.", "shared_terms": "Every method's value includes the same spin–orbit shift, from two-component X2C with Boettger's screening, in a split-valence basis, with 30% exact and 70% non-collinear Slater exchange, whose spin part is scaled where a transition metal's spin would otherwise change. In tests that scaling itself lowered a state by up to 0.14 eV (2% of an ionisation energy), and which states had it isn't recorded. The shift can also miss much of a degenerate level's lowering, which matters most in small radicals of heavy metals. Adiabatic values and thresholds are for 0 K, with the same unscaled zero-point energies. Vertical ones have none. An affinity is positive where the anion lies below the neutral.", "neutrals_whose_search_was_refined_in_PBE0-D3(BJ)_in_dft": ["Ru(dmpd)", "dmpd"]}, "checks_against_measurements": ["On 24 measured vertical ionisation energies of transition metals' compounds (d⁰ and d¹⁰ halides and oxides, metallocenes and two carbonyls), ωB97M-V is off by a mean of 0.22 eV (2.3%), which passes the limit of 5% that was set beforehand, as do its trends. It had no case like this one, so this counts as unchecked.", "On 23 measured adiabatic ionisation energies of transition metals' compounds (small oxides, carbonyls, Cp compounds and three monofluorides), ωB97M-V is off by a mean of 0.22 eV (2.9%), which passes the limit of 5% that was set beforehand, as do its trends. It had no case like this one, so this counts as unchecked.", "On 36 measured adiabatic electron affinities of transition metals' compounds (mostly oxides and carbonyls, with only two halides), ωB97M-V is off by a mean of 0.20 eV (9.8%), which passes the limit of 12% that was set beforehand, as do its trends. It had no case like this one, so this counts as unchecked.", "On 14 measured vertical detachment energies (two thirds of them of metal halides' closed-shell anions), ωB97M-V is off by a mean of 0.13 eV (2.7%), but that is too few to judge. It gave no value for 1 more. Its mean signed error is -2.0%, and its largest is 0.22 eV. Its differences between related molecules are 17% off, and 5 of the 5 that are clearly not zero have the right sign. The other methods' mean errors are PBE0-D3(BJ) 11.1% on 14, r²SCAN-D4 15.0% on 14, B2GP-PLYP-D3(BJ) 5.4% on 14, CCSD(T) 1.2% on 14.", "On 16 measured thresholds of dissociative ionisation (of halomethanes, three hydrides and three carbonyls), ωB97M-V is off by a mean of 0.25 eV (2.1%), which passes the limit of 3% that was set beforehand, as do its trends. It had no case like this one, so this counts as unchecked.", "Vertical affinities and the other thresholds have no check of their own."], "check_of_the_search": "120 of these molecules, of up to 25 atoms, were drawn at random and calculated again from other starts, with twice the search. Of 63 main-group ones, 59 kept their ionisation energies and adiabatic affinity within 0.05 eV (about 0.5% of an ionisation energy), and in 1 a value changed by over 0.2 eV or only one search found the ion. Of 57 with a transition metal, 54 kept their ionisation energies and adiabatic affinity within 0.05 eV (about 0.5% of an ionisation energy), and in none a value changed by over 0.2 eV or only one search found the ion.", "check_in_a_second_code": "Psi4 1.11 repeated ωB97M-V's single points for 56 small molecules drawn at random, from its own first guess and with no search for the electronic state. Of 99 adiabatic ionisation energies and affinities, 88 agree within 0.02 eV (about 0.2% of an ionisation energy, or 1% of an affinity), and 9 differ by over 0.1 eV. In 8 of those Psi4's total energies are the higher, as they would be if it stopped in a higher state. The median difference is 0.3 meV. ", "doubts": ["One determinant may give only part of the spin–orbit lowering of the free Ru, so thresholds that produce it may be too high.", "One determinant may give only part of the spin–orbit lowering of the free Ru⁺, so thresholds that produce it may be too high.", "One determinant may give only part of the spin–orbit lowering of the free Ru⁻, so thresholds that produce it may be too high.", "Some of these results are doubtful; see the notes after them."], "ionisation": {"vertical_ionisation_energy": {"eV": {"ωB97M-V": 5.71, "PBE0-D3(BJ)": 5.71, "r²SCAN-D4": 5.7, "B2GP-PLYP-D3(BJ)": 5.64, "CCSD(T)": 5.68}, "agreement": "They agree on its sign, and span 0.07 eV (1% of ωB97M-V's).", "of_which_eV": {"spin–orbit": 0.01}}, "adiabatic_ionisation_energy": {"eV": {"ωB97M-V": 5.59, "PBE0-D3(BJ)": 5.55, "r²SCAN-D4": 5.54, "B2GP-PLYP-D3(BJ)": 5.45, "CCSD(T)": 5.54}, "agreement": "They agree on its sign, and span 0.14 eV (3% of ωB97M-V's).", "of_which_eV": {"zero-point": 0.07, "spin–orbit": 0.01}}, "the_ion's_relaxation_from_the_neutral's_structure_in_ωB97M-V_eV": -0.19, "the_orbital_that_is_emptied_in_ωB97M-V": {"percent_on": {"Ru 4d": 59, "C 2p": 30, "beyond the free atoms' filled and partly filled shells": 5}, "rms_radius_Å": 1.7, "without_that_electron_it_is_a": "singlet"}}, "attachment": {"vertical_electron_affinity": {"eV": {"ωB97M-V": 0.29, "PBE0-D3(BJ)": 0.43, "r²SCAN-D4": 0.57, "B2GP-PLYP-D3(BJ)": 0.38, "CCSD(T)": 0.53}, "agreement": "They agree on its sign, and span 0.28 eV (97% of ωB97M-V's).", "of_which_eV": {"spin–orbit": -0.01}}, "adiabatic_electron_affinity": {"eV": {"ωB97M-V": 0.48, "PBE0-D3(BJ)": 0.57, "r²SCAN-D4": 0.71, "B2GP-PLYP-D3(BJ)": 0.62, "CCSD(T)": 0.66}, "agreement": "They agree on its sign, and span 0.23 eV (48% of ωB97M-V's).", "of_which_eV": {"zero-point": 0.07, "spin–orbit": -0.01}}, "anion's_vertical_detachment_energy": {"eV": {"ωB97M-V": 0.51, "PBE0-D3(BJ)": 0.63, "r²SCAN-D4": 0.78, "B2GP-PLYP-D3(BJ)": 0.7, "CCSD(T)": 0.71}, "agreement": "They agree on its sign, and span 0.27 eV (53% of ωB97M-V's).", "of_which_eV": {"spin–orbit": -0.07}}, "the_ion's_relaxation_from_the_neutral's_structure_in_ωB97M-V_eV": -0.11, "the_extra_electron's_orbital_in_the_relaxed_anion_in_ωB97M-V": {"percent_on": {"Ru 4d": 44, "Ru 5s": 23, "C 2p": 23, "beyond the free atoms' filled and partly filled shells": 7}, "rms_radius_Å": 2.0, "without_that_electron_it_is_a": "doublet"}}, "breaking": {"a_threshold_is": "The least energy that an electron has to bring, for two parts at rest in their lowest forms. An ion can appear later than that, since no barrier or rate of breaking is calculated, and attachment happens only at the molecule's resonances, which aren't calculated either. A negative threshold means that the step gives out energy. To break a bond into neutrals or an ion pair, an electron usually has to excite the molecule first, which can take several eV more than the energy given. Only the breaks that are listed were calculated, and another, such as one within a ligand or the loss of H2 or HX, may need less.", "breaks": [{"parts": [{"species": "Ru", "name": "ruthenium atom", "spins": {"Ru": "quintet", "Ru⁺": "quartet", "Ru⁻": "quartet"}, "in_ωB97M-V_eV": {"adiabatic ionisation energy": 6.88, "adiabatic electron affinity": 0.95}}, {"species": "dmpd", "name": "2,4-dimethylpentadienyl radical", "spins": {"dmpd": "doublet"}, "notes": ["Its ions weren't calculated here."]}], "thresholds": [{"bond dissociation energy at 0 K": "Ru(dmpd) → Ru + dmpd", "eV": {"ωB97M-V": 3.04, "PBE0-D3(BJ)": 2.88, "r²SCAN-D4": 2.99, "B2GP-PLYP-D3(BJ)": 3.36, "CCSD(T)": 3.25}, "agreement": "They agree on its sign, and span 0.48 eV (16% of ωB97M-V's).", "of_which_eV": {"zero-point": -0.08, "spin–orbit": -0.02}}, {"dissociative ionisation": "e⁻ + Ru(dmpd) → Ru⁺ + dmpd + 2 e⁻", "eV": {"ωB97M-V": 9.92, "PBE0-D3(BJ)": 10.19, "r²SCAN-D4": 10.5, "B2GP-PLYP-D3(BJ)": 10.51, "CCSD(T)": 10.46}, "agreement": "They agree on its sign, and span 0.59 eV (6% of ωB97M-V's).", "of_which_eV": {"zero-point": -0.08, "spin–orbit": -0.17}, "dissociation_energy_of_Ru(dmpd)⁺_into_these_in_ωB97M-V_eV": 4.33}, {"dissociative attachment": "e⁻ + Ru(dmpd) → Ru⁻ + dmpd", "eV": {"ωB97M-V": 2.1, "PBE0-D3(BJ)": 2.11, "r²SCAN-D4": 2.15, "B2GP-PLYP-D3(BJ)": 2.5, "CCSD(T)": 2.22}, "agreement": "They agree on its sign, and span 0.40 eV (19% of ωB97M-V's).", "of_which_eV": {"zero-point": -0.08, "spin–orbit": -0.03}, "dissociation_energy_of_Ru(dmpd)⁻_into_these_in_ωB97M-V_eV": 2.57}]}], "notes": ["Some or all of the channels that give an ion of dmpd are missing here, and they may need much less than those given."]}, "structures": [{"species": "Ru(dmpd)", "spin": "doublet", "⟨S²⟩_in_ωB97M-V": 0.76, "spins_relaxed": ["doublet", "quartet"], "electronic_energies_of_other_low_spins_over_this_one_eV": {"quartet": {"ωB97M-V": 0.32, "PBE0-D3(BJ)": 0.24, "r²SCAN-D4": 0.22, "B2GP-PLYP-D3(BJ)": 0.46}}, "in_ωB97X-D3(BJ)": {"parts": [{"part": "Ru", "count": 1, "Hirshfeld_charge_e": 0.29, "Hirshfeld_spin": 0.87}, {"part": "dmpd", "count": 1, "distances_Å": {"Ru–C": [2.061, 2.076, 2.137, 2.161, 2.17]}, "Hirshfeld_charge_e": -0.29, "Hirshfeld_spin": 0.13}], "zero_point_energy_eV": 4.366, "atoms_Å": "Ru 0.000 0.000 0.000; C -1.080 0.709 1.744; C -1.687 1.098 0.508; C -3.092 0.618 0.194; C -1.012 1.791 -0.580; C 0.386 1.997 -0.730; C 0.936 2.443 -2.064; C 1.252 1.597 0.360; H -1.705 0.080 2.388; H -0.419 1.375 2.303; H -3.351 -0.260 0.805; H -3.823 1.411 0.426; H -3.212 0.352 -0.868; H -1.615 1.941 -1.482; H 1.884 1.927 -2.284; H 1.151 3.526 -2.051; H 0.233 2.245 -2.888; H 1.123 2.029 1.359; H 2.314 1.500 0.087"}}, {"species": "Ru(dmpd)⁺", "spin": "singlet", "spins_relaxed": ["singlet", "triplet", "quintet"], "starts_relaxed": {"by the learned potential": 26, "by DFT": 4}, "in_ωB97X-D3(BJ)": {"parts": [{"part": "Ru", "count": 1, "Hirshfeld_charge_e": 0.61}, {"part": "dmpd", "count": 1, "distances_Å": {"Ru–C": [2.066, 2.066, 2.092, 2.092, 2.11]}, "Hirshfeld_charge_e": 0.39}], "zero_point_energy_eV": 4.434, "atoms_Å": "Ru 0.000 0.000 0.000; C 0.177 1.569 -1.333; C 0.714 1.965 -0.064; C 2.172 2.313 0.087; C -0.061 1.781 1.130; C -1.309 1.078 1.225; C -1.747 0.594 2.584; C -1.969 0.627 0.034; H 0.925 1.419 -2.124; H -0.775 1.945 -1.713; H 2.783 1.786 -0.662; H 2.296 3.393 -0.099; H 2.558 2.093 1.092; H 0.470 1.941 2.073; H -2.207 -0.403 2.518; H -2.519 1.281 2.968; H -0.921 0.567 3.309; H -2.239 1.303 -0.779; H -2.705 -0.174 0.189"}}, {"species": "Ru(dmpd)⁻", "spin": "triplet", "⟨S²⟩_in_ωB97M-V": 2.03, "spins_relaxed": ["singlet", "triplet", "quintet"], "electronic_energies_of_other_low_spins_over_this_one_eV": {"singlet": {"ωB97M-V": 0.25, "PBE0-D3(BJ)": 0.27, "r²SCAN-D4": 0.28, "B2GP-PLYP-D3(BJ)": 0.59, "note": "This is a mixture of spins (⟨S²⟩ is 1.01 in ωB97M-V), so the pure singlet's gap may differ much. It's probably about twice as large."}, "quintet": {"ωB97M-V": 0.4, "PBE0-D3(BJ)": 0.37, "r²SCAN-D4": 0.38, "B2GP-PLYP-D3(BJ)": 0.64}}, "starts_relaxed": {"by the learned potential": 42, "by DFT": 7}, "in_ωB97X-D3(BJ)": {"parts": [{"part": "Ru", "count": 1, "Hirshfeld_charge_e": -0.06, "Hirshfeld_spin": 1.8}, {"part": "dmpd", "count": 1, "distances_Å": {"Ru–C": [2.129, 2.129, 2.144, 2.144, 2.215]}, "Hirshfeld_charge_e": -0.94, "Hirshfeld_spin": 0.2}], "zero_point_energy_eV": 4.292, "atoms_Å": "Ru 0.000 0.000 0.000; C -1.140 1.133 -1.396; C 0.014 0.561 -2.069; C 0.984 1.477 -2.795; C 0.338 -0.837 -2.023; C -0.210 -1.814 -1.124; C 0.550 -3.119 -0.965; C -1.396 -1.576 -0.318; H -1.184 2.233 -1.436; H -2.134 0.682 -1.514; H 1.018 2.463 -2.303; H 0.678 1.646 -3.846; H 2.009 1.067 -2.804; H 1.280 -1.121 -2.513; H 1.625 -2.998 -1.185; H 0.456 -3.492 0.068; H 0.153 -3.907 -1.635; H -2.309 -1.172 -0.775; H -1.621 -2.380 0.400"}}], "notes_on_the_results": {"doubts": ["ωB97M-V is 0.54 eV from CCSD(T) for e⁻ + Ru(dmpd) → Ru⁺ + dmpd + 2 e⁻, so the main value is unsure.", "CCSD(T) is unsure, since its triples move it by 0.98 eV for e⁻ + Ru(dmpd) → Ru⁺ + dmpd + 2 e⁻ (and over 0.6 eV for 2 more thresholds).", "In the reference determinant of B2GP-PLYP-D3(BJ), dmpd is a mixture of spins (⟨S²⟩ is 0.94, against 0.75 for a pure doublet), which makes B2GP-PLYP-D3(BJ) less sure."]}, "run_times": ["ωB97X-D3(BJ) relaxations of a neutral species, with its vibrations, and its single points in four functionals and with spin–orbit coupling, and its ions at that structure, its Hartree–Fock orbitals and its dipole in small fields, in PySCF (19 atoms): 2,824 s on 8 vCPUs (Intel Xeon).", "CCSD(T) in a quadruple-zeta basis, in PySCF, 5 runs (19 atoms): 1,634 to 14,687 s each on 32 vCPUs (AMD EPYC).", "search over the ions' shapes, conformers and spins, with the learned potential OrbMol-v2 (19 atoms): 153 s on 4 vCPUs (AMD EPYC).", "ωB97X-D3(BJ) relaxations of a cation, with its vibrations, and its single points in four functionals and with spin–orbit coupling, in PySCF (19 atoms): 951 s on 8 vCPUs (AMD EPYC).", "ωB97X-D3(BJ) relaxations of an anion, with its vibrations, and its single points in four functionals and with spin–orbit coupling, in PySCF (19 atoms): 3,574 s on 8 vCPUs (AMD EPYC).", "CCSD(T) in a quadruple-zeta basis, in PySCF, with no result as it passed its time limit: 21,604 s on 32 vCPUs (Intel Xeon).", "CCSD(T) in a quadruple-zeta basis, in PySCF (19 atoms): 11,401 s on 60 vCPUs (Intel Xeon).", "ωB97X-D3(BJ) relaxations of a neutral species, with its vibrations, and its single points in four functionals and with spin–orbit coupling, and its ions at that structure, its Hartree–Fock orbitals and its dipole in small fields, in PySCF (1 atoms): 232 s on 4 vCPUs (AMD EPYC).", "CCSD(T) in a quadruple-zeta basis, in PySCF, 3 runs (1 atoms): 30 to 47 s each on 4 vCPUs (AMD EPYC).", "ωB97X-D3(BJ) relaxations of a cation, with its vibrations, and its single points in four functionals and with spin–orbit coupling, in PySCF (1 atoms): 106 s on 4 vCPUs (AMD EPYC).", "ωB97X-D3(BJ) relaxations of an anion, with its vibrations, and its single points in four functionals and with spin–orbit coupling, in PySCF (1 atoms): 84 s on 4 vCPUs (AMD EPYC).", "ωB97X-D3(BJ) relaxations of a neutral species, with its vibrations, and its single points in four functionals and with spin–orbit coupling, in PySCF (18 atoms): 446 s on 8 vCPUs (AMD EPYC).", "CCSD(T) in a quadruple-zeta basis, in PySCF (18 atoms): 9,328 s on 16 vCPUs (Intel Xeon)."]}